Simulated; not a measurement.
{"formula": "MgZn2O3", "space_group": "Cc", "property": "relaxed structure and formation energy", "method": {"name": "r²SCAN", "program": "dft", "known_error": "On oxides and halides in our tests, it missed measured formation enthalpies by 0.07 eV per atom and volumes by 1% on average. Its competing phases and elements may have used any of our builds. Put on one zero, their energies agreed within 0.13 meV per atom in nine of ten, but about one magnetic run in fifty ended in another state."}, "notes": ["A learned potential took the relaxation's first steps, and DFT finished it. No distortion of lower symmetry was looked for, except any that an order of spins or orbitals brings, so the crystal may be unstable against one.", "The hull is built from a list of measured and predicted phases of these elements, in the same method. Most of those were relaxed by a learned potential and then loosely by DFT, which in a few left the potential's cell as it was.", "A label such as Zn1 counts that element's sites, in the structure's order.", "The formation energy is relative to hcp Mg, hcp Zn and O₂ molecules.", "The gap of an oxide of Zn, Cd, In or tetravalent Sn in r²SCAN is often half the real one."], "structure": {"cell": {"a": 5.576, "b": 9.65, "c": 5.587, "beta": 109.62}, "sites": [["Mg", "4a", 0, 0.0844, 0], ["Zn", "4a", 0.0005, 0.2495, 0.5022], ["Zn", "4a", 0.0031, 0.4174, 0.0023], ["O", "4a", 0.3742, 0.0837, 0.1265], ["O", "4a", 0.377, 0.25, 0.6264], ["O", "4a", 0.3783, 0.4184, 0.1275]], "relaxed_in": "r²SCAN", "before_relaxation": {"source": "a calculated one from the Alexandria database", "space_group": "Cc", "cell": {"a": 5.659, "b": 9.798, "c": 5.671, "beta": 109.62}, "sites": [["Mg", "4a", 0, 0.0844, 0], ["Zn", "4a", 0.0006, 0.2491, 0.5027], ["Zn", "4a", 0.0033, 0.4176, 0.0028], ["O", "4a", 0.3735, 0.084, 0.1265], ["O", "4a", 0.3777, 0.2504, 0.6265], ["O", "4a", 0.3791, 0.4191, 0.1284]]}}, "values": {"formation_energy_eV_per_atom": -2.035, "energy_above_hull_meV_per_atom": 47, "cohesive_energy_eV_per_atom": 4.23, "band_gap_eV": 2.03, "gap_is_direct": true, "least_direct_gap_eV": 2.03, "density_g_per_cm3": 4.76, "volume_Å3_per_atom": 11.8, "magnetic_order": "none", "dimensions_of_bonding": 3, "is_polar": true, "nearest_neighbours_Å": {"Mg–O": 1.96, "Zn–O": 1.97}, "neighbours": {"Mg": "4 O (3 at 1.96 and 1 at 1.97 Å) [MgO₄ tetrahedron]", "Zn1": "4 O (2 at 1.97 and 2 at 1.98 Å) [ZnO₄ tetrahedron]", "Zn2": "4 O (1 at 1.97 and 3 at 1.98 Å) [ZnO₄ tetrahedron]", "O1": "1 Mg at 1.97 Å and 3 Zn (1 at 1.97 and 2 at 1.98 Å)", "O2": "1 Mg at 1.96 Å and 3 Zn at 1.98 Å", "O3": "2 Mg at 1.96 Å and 2 Zn at 1.97 Å"}, "shortest_distances_of_other_pairs_Å": {"Mg–Zn": 3.2, "Zn–Zn": 3.21, "Mg–Mg": 3.23}, "lowest_mixture_of_other_formulas": [{"formula": "ZnO", "space_group": "P6_3mc", "share_of_atoms": 0.667, "formation_energy_eV_per_atom": -1.636, "structure_is_from": "the Materials Project"}, {"formula": "MgO", "space_group": "Fm-3m", "share_of_atoms": 0.333, "formation_energy_eV_per_atom": -2.973, "structure_is_from": "the Materials Project"}], "energy_above_that_mixture_meV_per_atom": 47}, "measured": ["Measured on MgZn2O3 (alloy, P63mc): band gap 3.99 eV (film, optical transmission)."], "notes_on_the_results": {"notes": ["Through its 4 O, Mg shares corners with 2 Mg (Mg–O–Mg 111°) and 10 Zn. Through its 4 O, each Zn shares corners with 5 Mg and 7 Zn (Zn–O–Zn 109 to 110°).", "Another structure of this formula, one from the Materials Project in space group P-3m1, lies 21 meV per atom above the crystal.", "The relaxed crystal is itself among the listed phases, one from Alexandria.", "No moments survive from a start with parallel spins.", "The band gap is direct, at Γ."]}, "run_times": {"relaxation_and_ground_state": ["The learned potential PET-MAD, first guess at the structure, which DFT may not use (12 atoms): 19 s on 4 vCPUs (AMD EPYC).", "r²SCAN single point, 2 runs (12 atoms): 14 s (4×4×4 k-mesh, spin-polarised) and 15 s (256 k-points) on 4 vCPUs (AMD EPYC).", "r²SCAN relaxation (12 atoms, 4×4×4 k-mesh, 4 steps): 10 s on 4 vCPUs (AMD EPYC).", "r²SCAN single point with band energies (12 atoms, 4×4×4 k-mesh, bands at 150 k-points): 9 s on 16 vCPUs (AMD EPYC).", "r²SCAN single point with band energies (12 atoms, 4×4×4 k-mesh, bands at 5 k-points): 7 s on 4 vCPUs (AMD EPYC).", "Together these used 6.7 vCPU-minutes."]}}